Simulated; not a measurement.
{"formula": "YbIr3B2", "space_group": "P6/mmm", "property": "Bader charges", "method": {"name": "r²SCAN, with Bader's analysis of the density", "program": "our DFT code", "known_error": "In our tests on over 100 crystals, our DFT code's and VASP's mean charges of an element differed by 0.01 e in the median, and by about 0.3 e at most, in perchlorates, where our DFT code's match a calculation with all the electrons."}, "notes": ["A Bader charge is not an oxidation state: in a salt it's usually smaller, and in an alloy it also counts how the atoms share the space.", "Our own script averages the atoms' charges, and gives any maximum of the density on a bond between two like atoms of a non-metal or metalloid to those atoms.", "Electrons between the atoms, as in an electride, count as an atom's unless the density has a maximum there.", "The values leave out spin–orbit coupling.", "The remaining notes are on the crystal's structure and ground state.", "r²SCAN binds trivalent Yb too weakly, by about 0.6 eV for each Yb atom beyond its usual error, and divalent YbCl₂ by 0.4, in our tests against measurement. It also puts Yb's filled 4f levels too high, which narrows the gap of a compound of divalent Yb or closes it."], "caution": "The crystal's structure or ground state is in some doubt; see the notes after the results.", "values": {"mean_charges_e": {"Yb": 1.48, "Ir": -0.55, "B": 0.09}, "mean_basin_volumes_Å3": {"Yb": 14.1, "Ir": 17.4, "B": 6.6}}, "structure": {"cell": {"a": 5.589, "c": 2.934}, "sites": [["Yb", "1a", 0, 0, 0], ["Ir", "3g", 0.5, 0, 0.5], ["B", "2c", "1/3", "2/3", 0]], "relaxed_in": "r²SCAN", "starting_structure": "a calculated one from the Materials Project"}, "ground_state": {"method": "r²SCAN", "program": "our DFT code", "energy_above_hull_meV_per_atom": 0, "magnetic_order": "antiferromagnetic", "kind_of_order_is_decided_in_this_method": false}, "notes_on_the_results": {"notes": ["The remaining notes are on the crystal's structure and ground state.", "The magnetic order is undecided, since the lowest states are too close to rank with confidence. DFT often gives a metal weak moments that the real one lacks, so this one's may not be real.", "Spin–orbit coupling takes the ground state's density of states at the Fermi level from 0.76 to 1.31 per eV per atom. So large a change may come from a sharp peak, and is then unreliable."]}, "run_times": {"this_property": ["Our DFT code, r²SCAN single point with Bader charges (12 atoms, 850 k-points, spin-polarised): 94 s on 16 vCPUs (AMD EPYC)."]}}